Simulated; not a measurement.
{"formula": "YMg4Cu2", "space_group": "Cmmm", "property": "Bader charges", "method": {"name": "r²SCAN, with Bader's analysis of the density", "program": "our DFT code", "known_error": "In our tests on over 100 crystals, our DFT code's and VASP's mean charges of an element differed by 0.01 e in the median, and by about 0.3 e at most, in perchlorates, where our DFT code's match a calculation with all the electrons."}, "notes": ["Sites are numbered by element in the order of the structure's list, and are given only where an element's atoms differ by 0.05 e or more.", "A Bader charge is not an oxidation state: in a salt it's usually smaller, and in an alloy it also counts how the atoms share the space.", "Our own script averages the atoms' charges, and gives any maximum of the density on a bond between two like atoms of a non-metal or metalloid to those atoms.", "Electrons between the atoms, as in an electride, count as an atom's unless the density has a maximum there."], "structure": {"cell": {"a": 4.159, "b": 16.43, "c": 4.151}, "sites": [["Y", "2a", 0, 0, 0], ["Mg", "4i", 0, 0.3259, 0], ["Mg", "4j", 0, 0.1742, 0.5], ["Cu", "4j", 0, 0.4285, 0.5]], "relaxed_in": "r²SCAN", "starting_structure": "a calculated one from the Alexandria database"}, "values": {"mean_charges_e": {"Y": 1.67, "Mg": 0.91, "Cu": -2.65}, "charges_of_unlike_sites_e": {"Mg1": 0.84, "Mg2": 0.98}, "mean_basin_volumes_Å3": {"Y": 18.0, "Mg": 12.6, "Cu": 36.8}}, "ground_state": {"method": "r²SCAN", "program": "our DFT code", "energy_above_hull_meV_per_atom": 48, "magnetic_order": "none"}, "run_times": {"this_property": ["Our DFT code, r²SCAN single point with Bader charges (7 atoms, 576 k-points): 24 s on 4 vCPUs (AMD EPYC)."]}}